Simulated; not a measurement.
{"material": "amorphous SiO₂/largely crystalline HfO₂ with an oxide layer of 50% P and 50% W", "family": "dipole layers between amorphous silica and largely crystalline hafnia", "design": {"dopant": "W", "codopant": "P", "share": 50}, "added_cations_1e14_per_cm2": {"P": 3.63, "W": 3.63}, "method": "Learned potentials made this structure. NEP89 quenched the two films, and PET-MAD relaxed them, and then, with every mass set to 25 u, melted the middle of the stack at 5000 K, held it at 3200 K for 4.5 ps, cooled it to 1400 K in 9 ps and then to 100 K, and relaxed it. r²SCAN at 500 eV (PAW, Γ point, dipole correction) then relaxed it for up to 12 steps, towards 0.12 eV/Å. Atoms tagged 0 stayed where the potentials put them, and those tagged 2 moved as one body. The undoped stacks' and crystalline oxides' values were calculated beforehand in the DFT code, with the same PAW files. A threshold shift is the vacuum step of a blank, which is the same stack with a layer of HfO₂, less this stack's. In trials with P alone, no chain of bonds joined the silica to the hafnia in 3 of 16 cells. The shift of such a cell is that of two separate faces with the oxide between them, and not of a bonded gate stack.", "check_against_measurements": "This method missed its check: for six elements, differences between mean shifts were 0.32 V off, where 0.25 was allowed and predicting no change gives 0.44. That supports a large change's direction, and not its size. The other quantities are unchecked. No measured shift was compared for P. No measured shift was compared for W.", "limits": "There is no silicon channel, gate metal or fixed charge, and the layer was put at the interface by hand. The potentials have no explicit long-range electrostatics. PET-MAD's energies favour large dipoles more than r²SCAN's do, so it probably exaggerates differences between layers. The slab's free faces can set its gap. The melt's height is fixed by an assumed volume for each oxide, which the added thickness mostly repeats.", "note": "This is one small glass. Its step scatters from glass to glass by 0.6 to 1.2 V, depending on the layer, so only the mean of many is a prediction. A state's shares are as the DFT code divides it among the atoms, and another division would give other shares.", "zero_of_the_shifts": "The blank only adds HfO₂ to HfO₂, which should shift nothing, yet its vacuum step lies 0.26 ± 0.05 V from that of the stack with no layer, for an unknown cause. So the zero of these shifts is unsure by about that much, and those from the blank were mostly more negative than the measured ones.", "threshold_shift_of_all_cells_V": {"mean": -0.335, "standard_error": 0.097, "cells": 124, "mean_from_the_stack_with_no_layer": -0.058}, "r2SCAN": {"vacuum_step_hafnia_less_silica_eV": -0.665, "slab_gap_eV": 3.409, "highest_filled_state_shares": {"O": 0.95, "Si": 0.0, "Hf": 0.05, "P": 0.0, "W": 0.0}, "lowest_empty_state_shares": {"O": 0.39, "Si": 0.0, "Hf": 0.1, "P": 0.0, "W": 0.51}, "threshold_shift_V": -0.885, "largest_force_left_eV_per_angstrom": 0.109, "dopants": {"P": {"effective_coordination_number": 3.93, "oxygen_bond_angstrom": 1.535, "share_of_its_oxygens_on_Si": 0.12, "share_of_its_oxygens_on_Hf": 0.69}, "W": {"effective_coordination_number": 4.98, "oxygen_bond_angstrom": 1.868, "share_of_its_oxygens_on_Si": 0.0, "share_of_its_oxygens_on_Hf": 0.81}}, "Si_O_Si_bridges": 47, "oxygens_on_one_Si": 2, "O_O_bonds": 0}, "structure_from_the_learned_potentials": {"cell_angstrom": [10.5, 10.5, 31.0], "elements": "O O Si O O O O O O O Si O O O Si Si O O Si Si O O Si Si O O Si O Si Si O Si Si Si Si Si O Si Si O Si O Si O O O O O Si O O O O O O Si O O O O O O O Si O O Si O O O O O Hf O O Hf O O O O O Hf Hf Hf O Hf O O O O Hf O O O Hf O O Hf Hf O O O O O O O Hf O O O Hf Hf Hf O O O O O O O O Hf O O O Hf Hf Hf O Hf O Hf O O Hf O O O O Hf Hf Hf O O O O P O O O O O P P O W W O O O O W O O O O P O O W O O O O", "tags": "010111010010110100001001011111000111000000000101000011110111110111111000211212212211112222212211112211211212211121122121221121121222211211221221111111111111111111111111111111", "positions_angstrom": [[8.918, 8.432, 8.579], [1.716, 10.031, 13.833], [9.775, 1.052, 7.346], [8.013, 10.34, 10.315], [9.476, 8.341, 11.144], [5.681, 0.691, 11.231], [4.837, 8.443, 8.177], [4.14, 4.089, 14.908], [6.283, 1.078, 8.793], [0.777, 1.049, 6.758], [6.385, 7.909, 12.011], [5.702, 6.305, 5.749], [0.646, 0.184, 11.338], [4.751, 6.594, 10.133], [7.134, 6.383, 6.621], [0.438, 0.076, 12.958], [3.78, 4.45, 5.494], [2.109, 9.531, 5.633], [1.842, 8.138, 6.475], [5.511, 2.351, 8.147], [7.559, 8.41, 13.013], [2.535, 3.349, 7.448], [4.111, 5.93, 6.145], [7.853, 4.016, 10.579], [6.579, 3.515, 7.925], [9.791, 9.539, 13.464], [0.435, 1.389, 10.2], [3.818, 5.008, 11.921], [9.146, 8.227, 12.732], [8.364, 8.782, 10.044], [4.159, 5.885, 7.768], [8.142, 3.76, 7.647], [2.794, 3.078, 9.017], [0.41, 2.889, 12.66], [2.306, 4.604, 11.504], [10.036, 5.434, 12.405], [8.94, 2.442, 7.046], [2.239, 0.499, 6.331], [9.228, 8.556, 6.989], [8.087, 7.658, 6.219], [5.133, 6.892, 8.612], [8.111, 5.044, 6.622], [3.501, 2.99, 6.183], [4.367, 2.756, 9.216], [4.866, 2.257, 6.673], [10.349, 2.596, 11.133], [2.849, 6.98, 5.826], [6.308, 4.549, 10.652], [3.508, 9.333, 8.507], [3.264, 0.193, 7.613], [6.653, 6.576, 8.163], [2.259, 8.384, 8.044], [7.006, 7.996, 10.489], [1.028, 5.618, 11.714], [1.972, 3.274, 12.396], [4.483, 10.148, 11.417], [0.204, 7.961, 6.531], [2.356, 4.34, 9.904], [7.634, 2.402, 10.783], [5.977, 6.414, 12.421], [5.059, 8.813, 12.096], [6.395, 2.732, 19.328], [8.663, 4.085, 9.158], [6.941, 1.041, 10.291], [3.626, 9.8, 10.074], [8.77, 5.03, 11.471], [5.208, 5.542, 11.296], [1.858, 1.832, 9.555], [10.209, 4.144, 13.38], [9.102, 10.183, 6.736], [2.8, 1.732, 5.401], [9.939, 0.973, 8.965], [10.296, 8.013, 25.173], [5.112, 7.974, 17.854], [3.395, 2.373, 19.639], [6.796, 2.766, 25.175], [4.758, 1.209, 17.21], [1.549, 4.059, 25.547], [3.296, 1.29, 23.786], [0.964, 3.583, 18.692], [10.294, 9.265, 23.589], [3.296, 2.764, 25.173], [3.18, 6.601, 21.505], [7.092, 9.654, 21.467], [3.275, 4.885, 19.949], [8.247, 10.076, 15.977], [8.546, 1.62, 25.599], [3.296, 6.541, 23.787], [6.797, 6.54, 23.787], [8.544, 9.309, 25.547], [8.546, 5.428, 24.074], [8.745, 0.202, 22.018], [10.297, 6.543, 23.783], [1.545, 1.618, 25.597], [0.151, 9.012, 21.518], [1.889, 5.238, 22.005], [7.317, 3.32, 13.614], [10.221, 1.895, 21.674], [3.296, 8.014, 25.174], [5.045, 1.618, 25.599], [2.304, 5.392, 17.62], [8.137, 5.45, 21.863], [10.295, 1.292, 23.787], [0.163, 1.557, 13.53], [5.473, 1.702, 14.479], [5.046, 6.868, 25.599], [6.59, 4.296, 17.804], [6.795, 9.264, 23.591], [10.295, 4.015, 23.593], [7.101, 0.493, 19.94], [0.292, 5.428, 18.024], [8.268, 6.608, 20.19], [6.797, 8.013, 25.174], [1.023, 0.234, 21.903], [7.919, 1.212, 14.882], [5.042, 4.059, 25.548], [8.542, 4.06, 25.549], [5.086, 2.734, 21.591], [6.796, 1.291, 23.787], [5.296, 0.061, 21.784], [8.548, 6.868, 25.599], [5.046, 0.178, 24.074], [9.903, 1.381, 19.693], [6.432, 9.65, 16.202], [3.296, 4.014, 23.589], [5.101, 1.292, 20.104], [6.725, 4.04, 21.35], [1.544, 0.178, 24.072], [10.27, 9.952, 16.64], [5.046, 5.428, 24.075], [5.045, 9.308, 25.547], [8.544, 0.179, 24.074], [6.795, 4.013, 23.591], [3.921, 9.671, 14.878], [3.158, 3.579, 21.52], [1.544, 9.309, 25.545], [8.29, 7.434, 18.232], [4.679, 9.917, 19.169], [3.296, 9.263, 23.59], [10.296, 2.764, 25.175], [4.619, 9.818, 16.847], [1.545, 5.429, 24.075], [1.544, 6.868, 25.599], [3.806, 7.715, 19.958], [4.644, 3.905, 17.526], [0.761, 7.393, 17.427], [3.13, 0.163, 14.059], [9.344, 5.73, 16.678], [1.637, 7.845, 21.724], [0.396, 9.308, 19.454], [1.415, 2.737, 21.566], [2.667, 2.739, 16.84], [8.231, 6.823, 16.816], [6.9, 2.359, 14.631], [6.265, 8.173, 20.177], [8.27, 1.848, 19.095], [2.744, 3.778, 18.369], [4.897, 5.418, 21.977], [6.792, 5.259, 19.619], [6.486, 3.048, 16.055], [10.067, 5.995, 19.706], [4.359, 2.682, 15.834], [2.526, 9.604, 17.396], [6.93, 5.993, 16.719], [3.023, 1.505, 14.761], [3.576, 0.352, 12.58], [4.986, 8.386, 19.3], [8.346, 2.788, 21.042], [9.723, 6.804, 13.214], [0.873, 9.109, 17.75], [8.44, 7.938, 15.803], [8.689, 8.253, 21.243], [8.48, 3.426, 18.176], [8.217, 0.789, 17.64]]}, "structure_after_r2SCAN": {"cell_angstrom": [10.5, 10.5, 31.0], "elements": "O O Si O O O O O O O Si O O O Si Si O O Si Si O O Si Si O O Si O Si Si O Si Si Si Si Si O Si Si O Si O Si O O O O O Si O O O O O O Si O O O O O O O Si O O Si O O O O O Hf O O Hf O O O O O Hf Hf Hf O Hf O O O O Hf O O O Hf O O Hf Hf O O O O O O O Hf O O O Hf Hf Hf O O O O O O O O Hf O O O Hf Hf Hf O Hf O Hf O O Hf O O O O Hf Hf Hf O O O O P O O O O O P P O W W O O O O W O O O O P O O W O O O O", "tags": "010111010010110100001001011111000111000000000101000011110111110111111000211212212211112222212211112211211212211121122121221121121222211211221221111111111111111111111111111111", "positions_angstrom": [[8.918, 8.432, 8.579], [1.764, 9.862, 13.715], [9.775, 1.052, 7.346], [8.041, 10.308, 10.299], [9.484, 8.276, 11.143], [5.728, 0.65, 11.222], [4.837, 8.443, 8.177], [4.071, 3.968, 14.652], [6.283, 1.078, 8.793], [0.777, 1.049, 6.758], [6.386, 7.883, 11.992], [5.702, 6.305, 5.749], [0.659, 0.117, 11.28], [4.772, 6.562, 10.132], [7.134, 6.383, 6.621], [0.491, -0.003, 12.9], [3.78, 4.45, 5.494], [2.109, 9.531, 5.633], [1.842, 8.138, 6.475], [5.511, 2.351, 8.147], [7.565, 8.401, 12.976], [2.535, 3.349, 7.448], [4.111, 5.93, 6.145], [7.883, 3.98, 10.597], [6.579, 3.515, 7.925], [9.782, 9.523, 13.425], [0.455, 1.359, 10.186], [3.856, 4.958, 11.902], [9.149, 8.168, 12.732], [8.376, 8.748, 10.05], [4.159, 5.885, 7.768], [8.142, 3.76, 7.647], [2.794, 3.078, 9.017], [0.468, 2.824, 12.665], [2.34, 4.565, 11.514], [10.07, 5.369, 12.437], [8.94, 2.442, 7.046], [2.239, 0.499, 6.331], [9.228, 8.556, 6.989], [8.087, 7.658, 6.219], [5.133, 6.892, 8.612], [8.111, 5.044, 6.622], [3.501, 2.99, 6.183], [4.367, 2.756, 9.216], [4.866, 2.257, 6.673], [10.375, 2.542, 11.152], [2.849, 6.98, 5.826], [6.344, 4.524, 10.639], [3.508, 9.333, 8.507], [3.264, 0.193, 7.613], [6.653, 6.576, 8.163], [2.259, 8.384, 8.044], [7.013, 7.965, 10.475], [1.068, 5.57, 11.771], [2.02, 3.219, 12.384], [4.515, 10.124, 11.374], [0.204, 7.961, 6.531], [2.348, 4.333, 9.907], [7.688, 2.36, 10.745], [5.996, 6.389, 12.411], [5.059, 8.78, 12.054], [6.474, 2.777, 18.97], [8.663, 4.085, 9.158], [6.974, 1.012, 10.273], [3.63, 9.798, 10.055], [8.825, 4.973, 11.482], [5.242, 5.504, 11.288], [1.87, 1.821, 9.541], [10.245, 4.063, 13.4], [9.102, 10.183, 6.736], [2.8, 1.732, 5.401], [9.939, 0.973, 8.965], [10.342, 8.003, 24.805], [5.249, 7.96, 17.517], [3.412, 2.399, 19.307], [6.842, 2.755, 24.807], [4.903, 1.21, 17.132], [1.595, 4.048, 25.179], [3.342, 1.28, 23.418], [0.992, 3.705, 18.399], [10.34, 9.255, 23.221], [3.342, 2.754, 24.805], [3.208, 6.626, 21.177], [7.137, 9.702, 21.086], [3.304, 4.919, 19.6], [8.376, 10.157, 15.6], [8.592, 1.61, 25.232], [3.342, 6.531, 23.42], [6.843, 6.53, 23.419], [8.59, 9.298, 25.179], [8.592, 5.418, 23.707], [8.798, 0.23, 21.649], [10.343, 6.532, 23.416], [1.591, 1.608, 25.23], [0.188, 9.041, 21.144], [1.943, 5.248, 21.641], [7.148, 3.353, 13.285], [10.286, 1.934, 21.33], [3.342, 8.004, 24.806], [5.092, 1.608, 25.231], [2.386, 5.404, 17.193], [8.201, 5.45, 21.508], [10.342, 1.281, 23.419], [0.287, 1.47, 13.517], [5.472, 1.637, 14.288], [5.093, 6.858, 25.231], [6.651, 4.349, 17.474], [6.841, 9.254, 23.223], [10.341, 4.005, 23.225], [7.174, 0.513, 19.534], [0.387, 5.551, 17.667], [8.344, 6.626, 19.87], [6.843, 8.003, 24.806], [1.064, 0.247, 21.543], [7.961, 1.291, 14.495], [5.088, 4.049, 25.18], [8.589, 4.05, 25.181], [5.156, 2.731, 21.188], [6.842, 1.281, 23.42], [5.354, 0.085, 21.386], [8.594, 6.858, 25.232], [5.092, 0.168, 23.706], [9.992, 1.456, 19.325], [6.561, 9.762, 15.892], [3.342, 4.004, 23.221], [5.137, 1.317, 19.637], [6.764, 4.048, 20.981], [1.591, 0.168, 23.704], [10.397, 10.047, 16.269], [5.092, 5.418, 23.707], [5.091, 9.298, 25.18], [8.591, 0.169, 23.706], [6.842, 4.003, 23.223], [4.029, 9.518, 14.668], [3.239, 3.582, 21.172], [1.59, 9.299, 25.177], [8.331, 7.442, 17.903], [4.757, 9.854, 18.866], [3.342, 9.253, 23.222], [10.342, 2.754, 24.807], [4.774, 9.819, 16.613], [1.591, 5.418, 23.707], [1.591, 6.858, 25.232], [3.877, 7.638, 19.57], [4.697, 3.926, 17.238], [0.904, 7.499, 17.096], [3.17, 0.024, 13.95], [9.462, 5.812, 16.312], [1.676, 7.872, 21.329], [0.447, 9.406, 19.092], [1.491, 2.747, 21.248], [2.71, 2.68, 16.626], [8.314, 6.864, 16.48], [6.868, 2.373, 14.334], [6.33, 8.132, 19.871], [8.348, 1.89, 18.737], [2.77, 3.847, 18.072], [4.942, 5.4, 21.611], [6.847, 5.3, 19.269], [6.516, 3.065, 15.756], [10.165, 6.098, 19.355], [4.385, 2.639, 15.66], [2.643, 9.744, 17.101], [7.044, 5.999, 16.327], [3.05, 1.315, 14.722], [3.562, 0.335, 12.48], [5.071, 8.33, 18.978], [8.402, 2.81, 20.679], [9.732, 6.75, 13.217], [0.986, 9.224, 17.409], [8.537, 8.009, 15.504], [8.741, 8.286, 20.882], [8.538, 3.475, 17.817], [8.335, 0.849, 17.259]]}, "run_times": ["melt and quench of 2 cells with the learned potential PET-MAD, 64 runs (174 atoms): 2,220 to 6,675 s each on 4 vCPUs (AMD EPYC, Intel Xeon).", "r²SCAN relaxation, 128 runs (174 atoms): 137 to 687 s each on 16 vCPUs (AMD EPYC, Intel Xeon).", "HSE06 single point, 4 runs (174 atoms): 412 to 804 s each on 16 vCPUs (AMD EPYC, Intel Xeon)."]}